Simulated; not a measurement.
{"formula": "Zr6Mn2Pt", "space_group": "Immm", "property": "relaxed structure and formation energy", "method": {"name": "r²SCAN", "program": "dft", "known_error": "On magnetic metals in our tests, it missed measured formation enthalpies by 0.08 eV per atom and volumes by 2% on average. Its competing phases and elements may have used any of our builds. Put on one zero, their energies agreed within 0.13 meV per atom in nine of ten, but about one magnetic run in fifty ended in another state."}, "notes": ["A learned potential took the relaxation's first steps, and DFT finished it. No distortion of lower symmetry was looked for, except any that an order of spins or orbitals brings, so the crystal may be unstable against one.", "The values with spin–orbit coupling rest on a further run, with no atom moved and the spins started along c. All the others leave it out.", "The hull is built from a list of measured and predicted phases of these elements, in the same method. Most of those were relaxed by a learned potential and then loosely by DFT, which in a few left the potential's cell as it was.", "In our tests the cohesive energies of 22 transition metals missed by 0.4 eV per atom on average, and a compound carries its elements' errors in proportion.", "The states at the Fermi level are averaged over about 0.1 eV.", "A label such as Zr1 counts that element's sites, in the structure's order.", "The formation energy is relative to ω-Zr (lower in r²SCAN than its usual form), antiferromagnetic δ-Mn (lower in r²SCAN than its usual form) and fcc Pt.", "Our list of phases has no other structure of this formula, so none was compared.", "r²SCAN can give a metal moments that are too large, or that the real one lacks, and can choose the wrong order."], "values": {"formation_energy_eV_per_atom": -0.225, "energy_above_hull_meV_per_atom": 112, "cohesive_energy_eV_per_atom": 5.37, "band_gap_eV": 0.0, "states_at_fermi_level_per_eV_per_atom": 0.92, "unenhanced_sommerfeld_coefficient_mJ_per_K2_per_mol_of_atoms": 2.17, "density_g_per_cm3": 7.85, "volume_Å3_per_atom": 20.02, "magnetic_order": "ferromagnetic", "kind_of_order_is_decided_in_this_method": true, "net_moment_μB_per_formula_unit": 2.38, "formation_energy_with_spin_orbit_eV_per_atom": -0.226, "band_gap_with_spin_orbit_eV": 0.0, "states_at_fermi_level_with_spin_orbit_per_eV_per_atom": 0.92, "dimensions_of_bonding": 3, "is_polar": false, "nearest_neighbours_Å": {"Mn–Mn": 2.53, "Zr–Mn": 2.59, "Zr–Pt": 2.82}, "neighbours": {"Zr1": "2 Mn at 2.62 and 2.88 Å, 2 Pt at 2.82 and 2.93 Å and 9 Zr at 3.19 to 3.42 Å", "Zr2": "3 Mn (1 at 2.59 and 2 at 2.79 Å), 1 Pt at 3.03 Å and 9 Zr at 3.18 to 3.44 Å", "Zr3": "3 Mn (2 at 2.77 and 1 at 2.97 Å), 2 Pt at 3.04 and 3.34 Å and 10 Zr at 3.19 to 3.76 Å", "Mn1": "1 Mn at 2.59 Å, 8 Zr (2 at 2.62, 4 at 2.79 and 2 at 2.97 Å) and 1 Pt at 3.06 Å", "Mn2": "1 Mn at 2.53 Å and 8 Zr (2 at 2.59, 4 at 2.77 and 2 at 2.88 Å)", "Pt1": "12 Zr (4 at 2.93, 4 at 3.03 and 4 at 3.34 Å) [icosahedron]", "Pt2": "8 Zr (4 at 2.82 and 4 at 3.04 Å) and 2 Mn at 3.06 Å"}, "lowest_mixture_of_other_formulas": [{"formula": "Zr3Pt", "space_group": "I-42m", "share_of_atoms": 0.444, "formation_energy_eV_per_atom": -0.63, "structure_is_from": "our own calculations"}, {"formula": "ZrMn2", "space_group": "P6_3/mmc", "share_of_atoms": 0.333, "formation_energy_eV_per_atom": -0.171, "structure_is_from": "the Materials Project"}, {"formula": "Zr", "share_of_atoms": 0.222}], "energy_above_that_mixture_meV_per_atom": 112}, "structure": {"cell": {"a": 8.932, "b": 8.708, "c": 9.268}, "sites": [["Zr", "8l", 0, 0.3048, 0.2422], ["Zr", "8m", 0.2115, 0, 0.1715], ["Zr", "8n", 0.2893, 0.3168, 0], ["Mn", "4g", 0, 0.1488, 0], ["Mn", "4i", 0, 0, 0.3633], ["Pt", "2b", 0, 0.5, 0.5], ["Pt", "2d", 0.5, 0, 0.5]], "relaxed_in": "r²SCAN", "before_relaxation": {"source": "a calculated one from the Alexandria database", "space_group": "Immm", "cell": {"a": 8.798, "b": 8.813, "c": 9.124}, "sites": [["Zr", "8l", 0, 0.3033, 0.246], ["Zr", "8m", 0.1947, 0, 0.1739], ["Zr", "8n", 0.2753, 0.312, 0], ["Mn", "4g", 0, 0.1606, 0], ["Mn", "4i", 0, 0, 0.3893], ["Pt", "2b", 0, 0.5, 0.5], ["Pt", "2d", 0.5, 0, 0.5]]}}, "run_times": {"relaxation_and_ground_state": ["The learned potential PET-OMat, first guess at the structure, which DFT may not use (18 atoms): 7 s on 4 vCPUs (AMD EPYC).", "r²SCAN single point, 2 runs (18 atoms): 24 s (3×3×3 k-mesh, spin-polarised) and 30 s (5×5×5 k-mesh, light settings) on 4 vCPUs (Intel Xeon).", "r²SCAN single point, 26 runs (spin-polarised): from 15 s (18 atoms, 5×5×5 k-mesh, light settings) to 3.2 min (72 atoms, 36 k-points, light settings) on 16 vCPUs, summing to 28 min.", "r²SCAN relaxation, 4 runs (spin-polarised): from 39 s (18 atoms, 108 k-points, 9 steps) to 4.1 min (36 atoms, 63 k-points, 11 steps) on 16 vCPUs, summing to 8.4 min.", "r²SCAN single point (18 atoms, 5×5×5 k-mesh, spin-polarised, light settings): 45 s on 16 vCPUs (Intel Xeon).", "r²SCAN single point with band energies (18 atoms, 256 k-points, bands at 102 k-points, spin-polarised): 51 s on 16 vCPUs (AMD EPYC).", "r²SCAN single point with density of states (18 atoms, 4×4×4 k-mesh, 8×8×8 k-mesh for the density of states, spin-polarised): 20 s on 16 vCPUs (AMD EPYC).", "r²SCAN+SOC single point with density of states (18 atoms, 4×4×4 k-mesh, 8×8×8 k-mesh for the density of states): 1.9 min on 16 vCPUs (AMD EPYC).", "Together these used 11 vCPU-hours."]}}